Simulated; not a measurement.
{"material": "amorphous Ba₃₄Ti₇Te₅₉ oxide", "nominal_atomic_percent": {"Ba": 12.78, "O": 62.41, "Te": 22.18, "Ti": 2.63}, "how_its_cells_were_made": "The learned potential PET-MAD-S 1.6 cooled 6 melts of about 100 atoms (starting temperature 3100 to 4200 K) at 69 to 93 K/ps, with its pressure corrected to DFT's, to 45% of their starting temperature, and then to 300 K in a few ps. VASP, in r²SCAN+rVV10 without spin, then relaxed each glass's atoms and volume at 0 K. Springs kept the hot anions from pairing. So fast a quench leaves more disorder than a real glass has, and the composition may really crystallise or unmix.", "cell": "Number 6 of 6. One cell's values scatter about the glass's.", "atoms_in_the_cell": {"Ba": 13, "O": 63, "Te": 22, "Ti": 3}, "structure": {"method": "A learned potential's quench, last relaxed in r²SCAN+rVV10 by our DFT code.", "cubic_cell_side_angstrom": 12.187, "positions_angstrom": {"Ba": [[0.23, 7.62, 5.1], [10.66, 4.27, 6.89], [6.82, 5.14, 8.39], [5.37, 11.34, 7.73], [7.98, 8.48, 11.14], [7.1, 9.88, 2.88], [3.84, 7.34, 6.13], [9.81, 4.3, 11.39], [4.7, 4.06, 3.69], [9.08, 4.31, 3.17], [3.89, 10.69, 12.1], [11.16, 0.18, 5.99], [0.2, 9.18, 12.1]], "O": [[4.29, 2.04, 5.95], [4.09, 8.92, 1.99], [7.14, 9.46, 7.04], [6.87, 10.73, 0.35], [6.11, 0.13, 5.09], [9.85, 1.66, 3.52], [9.83, 8.89, 0.99], [9.52, 1.97, 6.96], [11.75, 6.6, 11.7], [7.63, 0.38, 2.93], [2.32, 4.13, 5.05], [8.43, 5.6, 0.88], [9.51, 10.97, 7.7], [3.78, 1.14, 12.08], [2.2, 7.53, 0.62], [6.97, 2.72, 4.17], [5.62, 12.0, 10.41], [2.35, 9.26, 4.75], [4.7, 3.46, 8.64], [0.38, 9.95, 6.48], [12.04, 7.33, 2.1], [8.58, 3.38, 9.15], [6.7, 5.76, 3.56], [2.22, 1.09, 2.36], [8.33, 5.39, 5.85], [9.24, 6.59, 9.61], [4.89, 6.97, 8.55], [11.78, 5.06, 4.56], [5.07, 8.97, 4.46], [8.24, 7.97, 4.48], [6.9, 1.37, 7.93], [8.51, 2.51, 1.15], [0.7, 3.0, 8.71], [6.61, 7.66, 1.12], [11.12, 1.74, 0.98], [1.63, 7.35, 7.45], [2.11, 10.88, 9.78], [1.96, 10.47, 2.13], [11.02, 4.79, 1.54], [3.45, 3.52, 1.49], [2.97, 9.74, 7.38], [10.5, 9.43, 10.03], [11.53, 5.16, 9.22], [3.64, 1.02, 9.0], [2.99, 6.63, 3.4], [10.74, 9.07, 3.65], [10.16, 12.09, 11.24], [1.14, 11.82, 4.49], [1.68, 0.06, 7.23], [0.64, 11.89, 0.07], [5.21, 8.8, 10.67], [4.67, 4.77, 6.32], [4.71, 11.36, 2.87], [0.39, 3.94, 11.44], [2.95, 3.19, 10.79], [8.14, 10.95, 10.03], [0.01, 2.53, 5.51], [2.6, 8.22, 9.93], [11.73, 11.93, 9.04], [8.7, 10.91, 5.08], [10.73, 6.97, 7.24], [6.5, 5.99, 11.02], [3.71, 11.42, 5.22]], "Te": [[2.44, 2.31, 0.57], [1.13, 4.42, 9.78], [0.32, 5.72, 0.97], [0.72, 3.6, 4.19], [0.9, 11.9, 2.6], [10.96, 7.06, 9.07], [7.78, 1.14, 4.69], [8.86, 9.61, 6.4], [7.25, 12.04, 11.29], [8.61, 1.6, 8.54], [6.6, 5.85, 0.73], [3.63, 7.11, 1.72], [11.68, 0.98, 11.53], [4.5, 0.57, 4.17], [7.13, 6.64, 5.15], [4.5, 2.19, 10.16], [1.58, 8.95, 8.44], [4.3, 7.26, 10.28], [1.5, 0.32, 9.08], [3.53, 3.42, 6.95], [10.15, 7.8, 2.46], [9.3, 0.98, 1.83]], "Ti": [[1.88, 10.69, 5.93], [3.77, 9.8, 3.68], [10.11, 11.02, 9.5]]}}, "density": {"method": "The volume that VASP's r²SCAN+rVV10 gave after the learned potential's quench.", "known_error": "It was 4% from the measured density (root mean square) in 45 oxide glasses and dense films.", "g_per_cm3": 5.27}, "thermal_conductivity": {"method": "Calculated by the harmonic theory of Allen and Feldman, in r²SCAN+rVV10 without spin, by our plane-wave PAW DFT code. That relaxed the cell's atoms again at its volume, to 0.003 eV/Å, and found its force constants by perturbation theory, at 500 eV and Γ. They were interpolated to 4×4×4 wavevectors, with the long-ranged forces of the Born charges. A mode's diffusivity sums its couplings to the others by the heat flux, and we gave that sum's delta function a Gaussian's standard deviation of 0.76 meV, which is four spacings of the lower half of the modes. The modes have Bose–Einstein statistics, and the structure is frozen at every temperature. Anharmonicity, the long free paths of sound waves, any electrons' heat and a film's interfaces are left out.", "known_error": "It usually reads low, and it failed its check on films. For about 55 bulk oxide glasses at room temperature, it gave a median 0.8 of the measured value, and 0.65 to 1.1 for eight in ten. About a quarter of those were measured as diffusivities, which we multiplied by our own heat capacities. For 19 oxide and nitride films the median was 0.8 too, but that range was 0.5 to 1.6, and it predicted the changes between one laboratory's films no better than assuming none. In–Zn and In–Ga–Zn oxides read 0.45 to 0.75, and no oxide of Hf or Zr could be checked. Other temperatures are nearly unchecked, and the cold values can be much lower still, as Si₃N₄'s was at 100 K.", "cautions": ["Some of these results are doubtful; see the notes after them."], "at_300_k_w_per_m_k": 0.411, "along_x_y_and_z_at_300_k_w_per_m_k": [0.399, 0.373, 0.462], "by_temperature_w_per_m_k": {"100 K": 0.282, "150 K": 0.335, "200 K": 0.369, "250 K": 0.394, "300 K": 0.411, "400 K": 0.434, "500 K": 0.447, "600 K": 0.455}, "notes_on_the_results": {"cautions": ["In this cell, some interpolated modes away from Γ are imaginary, and are left out."]}}, "dielectric_response": {"method": "Perturbation theory in r²SCAN+rVV10 by our DFT code, on a shifted 2×2×2 mesh, with the ions' part from the harmonic modes at Γ. One soft mode can dominate that part in a cell.", "known_error": "These weren't themselves checked against measurements. In 356 oxide cells both constants were a median 2% above those of a method in VASP, whose static constant erred by about 25% against measured oxides. That one was 1.6 to 1.8 times too high for five of nine films with much La or Zr, and only 0.4 to 0.6 of the four highest measured constants, those of Nb₂O₅, SrTa₂O₆, LaLuO₃ and a bismuth borate.", "electronic_dielectric_constant": 3.83, "static_dielectric_constant": 19.2, "mean_born_charges_e": {"Ba": 2.82, "O": -2.01, "Te": 3.46, "Ti": 4.56}}, "run_times": ["r²SCAN+rVV10 relaxation, perturbation theory with a field and Allen–Feldman sums in our DFT code (101 atoms): 1,037 s on 16 vCPUs (Intel Xeon)."]}